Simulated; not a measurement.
{"formula": "Y6As3P2S", "space_group": "C2/m", "property": "orbital make-up of the electronic states", "method": {"name": "r²SCAN, with Löwdin's projections of the states", "program": "our DFT code", "known_error": "In our tests on 61 crystals, our DFT code and VASP agreed within 0.05 eV on a centre and 1 point on a share nine times in ten, but another choice of orbitals often changes a share by 10 to 60% of itself, and typically moves a centre by 0.1 eV, or by 0.3 for an early metal's d and 0.7 for a metal's p."}, "notes": ["Our DFT code projects the states on free atoms' orbitals, made orthogonal by Löwdin's method, and our own script averages over energy, so counts and shares are approximate.", "A shell's centre is the mean energy of the middle 80% of its filled states, over all its element's atoms, and its marks are the means around their 10% and 90% points. Its count includes its share of the bonds, so a formally empty shell has one too.", "Energies are from the Fermi level, and states are counted down to −17 eV. A shell may have gaps between its marks, so its centre is a mean and needn't be a level. Weight in a distant band can pull a mark far out, and the centre too.", "Densities of states are of both spins, and are converged to about 5%, except beside narrow peaks and in dips. Those at the Fermi level are averaged over about 0.1 eV, so beside a steep edge they take in its tail.", "The rest of the states lies in shells that aren't named, such as most elements' outer s, or in no orbital, as between the atoms. Most metals' empty p shells aren't projected on, so their neighbours' counts and shares take in part of that weight.", "The d shell of Y is wide enough to take in part of the neighbours' states, so its weight in the filled states and at the Fermi level can be too high."], "structure": {"cell": {"a": 17.652, "b": 4.053, "c": 8.101, "beta": 103.26}, "sites": [["Y", "4i", 0.1675, 0, 0.5883], ["Y", "4i", 0.1684, 0, 0.08], ["Y", "4i", 0.4983, 0, 0.2474], ["As", "2a", 0, 0, 0], ["As", "4i", 0.3348, 0, 0.6658], ["P", "4i", 0.3342, 0, 0.1685], ["S", "2c", 0, 0, 0.5]], "relaxed_in": "r²SCAN", "starting_structure": "a calculated one from the Alexandria database"}, "values": {"filled_shells": {"Y 4d": {"electrons_per_atom": 2.0, "centre_eV": null, "lower_mark_eV": null, "upper_mark_eV": -1.4}, "As 4s": {"electrons_per_atom": 1.5, "centre_eV": -10.97, "lower_mark_eV": -11.4, "upper_mark_eV": -10.3}, "As 4p": {"electrons_per_atom": 4.0, "centre_eV": -2.83, "lower_mark_eV": -4.2, "upper_mark_eV": -1.8}, "P 3p": {"electrons_per_atom": 4.0, "centre_eV": -2.97, "lower_mark_eV": -4.2, "upper_mark_eV": -1.9}, "S 3p": {"electrons_per_atom": 4.7, "centre_eV": -4.89, "lower_mark_eV": -5.5, "upper_mark_eV": -3.4}}, "states_at_the_fermi_level_per_eV_per_atom": 0.16, "mean_states_per_eV_per_atom_in_ranges_from_the_fermi_level": {"−1.5 to 0 eV": 0.1, "−0.3 to 0 eV": 0.14, "0 to 0.3 eV": 0.21, "0 to 1.5 eV": 0.34}, "shares_at_the_fermi_level_percent": {"Y 4d": 80, "As 4p": 9, "P 3p": 5, "S 3p": 2, "the rest": 4}, "states_at_the_fermi_level_per_eV_per_atom_of_its_element": {"Y 4d": 0.25, "As 4s": 0.001, "As 4p": 0.056, "P 3p": 0.051, "S 3p": 0.035}}, "ground_state": {"method": "r²SCAN", "program": "our DFT code", "energy_above_hull_meV_per_atom": 8, "magnetic_order": "none"}, "notes_on_the_results": {"notes": ["Part of Y 4d lies far down, among the s bands, which pull its lower mark down to −9.5 eV, and can pull its centre too, which comes out at −3.55 eV, so neither is given as a value.", "Within 1.5 eV of the Fermi level the density of states, per eV and atom and averaged over about 0.1 eV, is highest (0.51) at the upper end of that range. Within 1.5 eV of the Fermi level it is lowest (0.054) at −0.80 eV."]}, "run_times": {"this_property": ["Our DFT code, r²SCAN single point with density of states (12 atoms, 405 k-points, 2,601-point k-mesh for the density of states): 85 s on 16 vCPUs (AMD EPYC)."]}}